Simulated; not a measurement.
{"film": "amorphous In–Ga–Zn oxide (In:Ga:Zn = 5:1:6)", "defect": "an oxygen vacancy", "method": "Plane-wave PAW DFT in VASP 6.6.1, with the potentials In_d, Ga_d_GW, Zn, O and H, at 450 eV, in a periodic amorphous cell of about 72 metal atoms, made self-consistent at the one k-point (¼, ¼, ¼). Each run begins with a rough one in PBEsol, which in a charged cell gives a BRMIX warning, as it starts from neutral atoms. Every run is a single point at a structure that r²SCAN relaxed in our DFT code, in a cell that a learned potential had quenched. A defect's structure is a minimum from a search about one site. It needn't be the lowest there, nor its charge the stable one. The cell has one defect for about 100 O, and a uniform background cancels any charge. Its O are matched to the perfect film's by the least movement, which also names any vacant site, and a distance from the defect is from the nearest of that site and its H. r²SCAN and LAK are meta-GGAs, and HSE06 is a screened hybrid. A quadrupole coupling, as NMR sees it, is C_Q = eQV_zz/h, where V_zz is the largest principal value in size of the electric field gradient at the nucleus, with the atoms at rest and no spin. η is that tensor's asymmetry, from 0 to 1, and near 1 the sign of C_Q means little. Q is 2.85783 for ²H, −25.58 for ¹⁷O, 772 for ¹¹⁵In, 107 for ⁷¹Ga and 122 for ⁶⁷Zn, in mb (Pyykkö, Mol. Phys. 116, 1328, 2018), the last good to 8%. The cores are frozen, so their polarisation is left out. The atoms described are any H, any hydroxyl's O, the nearest metal to any H on metal and, where electrons are trapped, the nearby metal or pair of metals whose spheres gain most s electrons in r²SCAN. Beside an H, those must also match the metals that hold the electrons in our DFT code. If that leaves no O or no metal, the most changed one is added, which is that within 4 Å whose 1s level the defect moves most, up or down. In, Ga and Zn count as bonded to O within 2.65, 2.35 and 2.5 Å, and to H within 2.45, 2.2 and 2.25, and H to O within 1.3.", "film's_making": "The film is modelled by 7 cubic, periodic and stoichiometric cells of 162 atoms, with no surface and no hydrogen of their own. A learned potential cooled each from a melt, at 10 K/ps from 1,900 to 700 K, at no pressure. 1 more of this film's cells was dropped for beginning to crystallise. r²SCAN relaxed the cells to zero pressure, though a cube keeps a shear stress of about 1 GPa, and aged them: it put a vacancy (neutral, and +2) or a proton at each O, or a hydride beside each metal atom, relaxed, undid that and relaxed again, and kept any form that was over 0.04 eV lower with no O–O or metal–metal bond. A wider search can still find lower ones. A sputtered or ALD film isn't made so, and its structure may differ.", "known_errors": "Against PySCF's r²SCAN with all electrons in 11 small molecules, the gradients at In, Ga and Zn were on average 10 to 12% too small with the usual potentials, and 2 to 4% with semicore ones, which free the next s and p shells. With either they were about 4% too small at O, and 3% too large at H. In four cells of amorphous InGaZnO₄, semicore potentials raised In's by 10%, Ga's by 9% and Zn's by 4%. No value here is corrected for that. In five defects' cells with the usual potentials, a cutoff of 600 eV or four k-points moved an element's in r²SCAN by under 1% on average. No larger cell was tried, and no second code has repeated a film.", "lab_check": "Against seven measured couplings of Zn, Ga and O in crystalline oxides and hydroxides, r²SCAN's median miss was 20%, which misses our bar of 15%, LAK's 20% and HSE06's 18%. r²SCAN's were 20 to 26% too small at three Ga, 43% at the one Zn, and up to 17% too large at three O. With semicore potentials, which we tried afterwards, its median miss was 18%. We found none at In or H, or in a film.", "series": "Quadrupole couplings: oxygen vacancies in amorphous In–Ga–Zn oxide (In:Ga:Zn = 5:1:6)", "cell": {"name": "cell 6, site 130", "atoms_with_no_defect": "In30 Ga6 Zn36 O90", "side_Å": 12.75, "film's_density_g/cm³": 6.14}, "charge": "+2", "metals_about_the_vacant_site_in_the_perfect_film": "InZn2", "atoms_within_4_Å_of_the_defect_or_described_below,_by_their_numbers_in_this_cell,_xyz_in_Å": "the vacant site: 0.00 0.00 0.00; In 15: 1.43 -1.27 -1.16; O 126: -0.74 -1.57 -1.80; Zn 68: 0.14 2.60 0.65; O 150: -1.81 -1.99 0.67; Zn 56: -2.37 -0.95 -1.10; Zn 61: 0.47 -1.87 2.02; O 137: 0.89 1.69 2.08; O 146: 1.01 -2.63 0.34; Zn 45: -2.06 -0.64 2.03; O 118: 3.01 -0.29 -0.17; O 78: 1.53 2.67 -0.77; O 95: -2.26 1.30 2.14; O 105: -0.55 -0.76 3.25; Zn 39: 2.30 1.40 -2.08; O 159: 1.74 -0.23 -2.92; Zn 65: -2.86 1.97 0.46; O 149: -1.47 3.20 -0.19; O 101: -3.52 0.23 -0.25; In 7: -0.73 -3.52 -0.48; In 25: -0.60 1.37 3.61", "about_this_form": ["The film doesn't go back once this defect is undone, so its changes include a lasting rearrangement."], "nuclei": [{"nucleus": "¹⁷O of atom 78", "is": "the most changed O within 4 Å", "neighbours_(and_how_many_O_each_metal_has)": "Zn at 1.94 Å (3 O), Zn at 1.98 Å (4 O), Zn at 1.98 Å (4 O), In at 2.16 Å (5 O)", "from_the_defect_Å": 3.17, "in_the_perfect_film": "Zn at 1.96 Å (4 O), Zn at 1.98 Å (4 O), Zn at 2.01 Å (5 O), In at 2.13 Å (5 O)", "moved_from_there_Å": 0.1, "in_the_perfect_film_in_r²SCAN": {"C_Q_MHz": 2.51, "η": 0.72}, "C_Q_MHz": {"r²SCAN": -2.39, "LAK": -2.26, "HSE06": -2.48}, "η": {"r²SCAN": 0.96, "LAK": 0.9, "HSE06": 0.98}}, {"nucleus": "⁶⁷Zn of atom 68", "is": "the most changed metal within 4 Å", "neighbours": "O at 1.86, 1.92, 1.98 and 2.29 Å; nearest metal Zn at 2.70 Å", "from_the_defect_Å": 2.68, "in_the_perfect_film": "O at 1.90, 1.98, 1.99 and 2.00 Å; nearest metal Zn at 2.75 Å", "moved_from_there_Å": 0.81, "in_the_perfect_film_in_r²SCAN": {"C_Q_MHz": -12.9, "η": 0.78}, "C_Q_MHz": {"r²SCAN": 35.3, "LAK": 36.0, "HSE06": 36.2}, "η": {"r²SCAN": 0.86, "LAK": 0.84, "HSE06": 0.91}}], "other_atoms_within_4_Å": {"columns": "the atom (and its neighbours), its distance from the defect in Å, C_Q in MHz in the perfect film in r²SCAN, the same here in r²SCAN, LAK and HSE06, and η here in r²SCAN", "rows": ["In 15 (5 O) 2.24 207 299 296 320 0.95", "O 126 (In2Zn2, was InZn3) 2.50 1.13 -2.96 -2.78 -3.05 0.41", "O 150 (In2Zn2, was In2Zn3) 2.78 2.65 1.82 1.69 1.98 0.76", "Zn 56 (4 O) 2.78 28.1 -42.8 -43.0 -45.4 0.47", "Zn 61 (4 O, was 5 O) 2.79 -22.5 -26.9 -27.2 -28.2 0.92", "O 137 (In2Zn, was In2Zn2) 2.82 4.47 -4.27 -4.07 -4.42 0.95", "O 146 (In2Zn, was In3Zn) 2.84 1.03 2.78 2.56 2.89 0.11", "Zn 45 (4 O) 2.97 26.3 21.0 21.4 21.4 0.41", "O 118 (In3) 3.02 3.68 5.32 4.84 5.67 0.54", "O 95 (In2Zn2) 3.37 1.52 1.75 1.67 1.83 0.32", "O 105 (InZn3) 3.38 1.63 2.02 1.89 2.14 0.74", "Zn 39 (4 O) 3.41 24.5 22.2 22.6 22.5 0.37", "O 159 (In2Zn2) 3.41 -3.27 -3.51 -3.36 -3.67 0.60", "Zn 65 (4 O) 3.50 29.6 33.8 34.3 34.0 0.28", "O 149 (In2Zn2) 3.53 -2.69 2.91 2.71 3.09 0.39", "O 101 (Zn4) 3.54 -2.14 -1.73 -1.70 -1.76 0.25", "In 7 (6 O) 3.63 -63 125 125 131 0.87", "In 25 (6 O) 3.90 137 85 84 90 0.54"]}, "run_times": ["r²SCAN ground state, with core levels and field gradients, in VASP, 2 runs (161 to 162 atoms): 634 to 655 s each on 16 vCPUs (AMD EPYC, Intel Xeon).", "LAK ground state, with core levels and field gradients, in VASP (161 atoms): 901 s on 16 vCPUs (AMD EPYC).", "HSE06 ground state, with core levels and field gradients, in VASP (161 atoms): 2,124 s on 16 vCPUs (Intel Xeon)."]}